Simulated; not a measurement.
{"formula": "GaNb4Se8", "space_group": "F-43m", "property": "band gap", "method": {"name": "HSE06, without phonons or spin–orbit coupling", "program": "dft", "known_error": "We have no test on such magnets, and in our tests on 44 magnetic insulators of 3d metals HSE06 missed the measured gap by 0.7 eV on average."}, "notes": ["The least direct gap is taken within one spin.", "An atomic sphere holds only a third to three quarters of a 4d or 5d ion's spin."], "caution": "Some of these results are doubtful; see the notes after them.", "values": {"band_gap_eV": 0.36, "gap_type": "between opposite spins", "valence_top_at": "X", "conduction_bottom_at": "Γ", "least_direct_gap_eV": 1.22, "least_direct_gap_at": "Γ", "sizes_of_the_largest_moments_within_atomic_spheres_μB": {"Nb": 0.83}}, "measured": ["The measured band gap is 0.124 eV, taking the conduction to be intrinsic, above 48 K, from the resistivity's activation energy, on a single crystal, taken here to be of the form with space group F-43m (Winkler et al., arXiv:2206.15200, 2022).", "A measured gap includes the effects of vibrations and of spin–orbit coupling, which usually narrow it, and an optical one is lower again by the exciton's binding. Where the gap is indirect, a value that isn't said to be direct or indirect may be the lowest direct gap.", "Measured: band gap 0.12 eV (cubic lacunar spinel (high-temperature phase), single crystal, four-probe dc resistivity)."], "structure": {"cell": {"a": 10.492}, "sites": [["Ga", "4a", 0, 0, 0], ["Nb", "16e", 0.3973, 0.3973, 0.3973], ["Se", "16e", 0.134, 0.134, 0.134], ["Se", "16e", 0.6343, 0.6343, 0.6343]], "relaxed_in": "r²SCAN", "starting_structure": "a measured one from the Crystallography Open Database"}, "ground_state": {"method": "r²SCAN", "program": "dft", "energy_above_hull_meV_per_atom": 10, "band_gap_eV": 0.0, "magnetic_order": "ferromagnetic", "kind_of_order_is_decided_in_this_method": false}, "notes_on_the_results": {"notes": ["The valence top is in the majority spin, and the conduction bottom in the other.", "HSE06's result is from a start with a U on the d or f orbitals (but none in the result), which ends 4 meV per atom below the usual start, with no atom moved.", "HSE06's run for the gap ends with other moments than the ground state's: the net moment per formula unit goes from 0.74 to 5.00 μB and the moment on one Nb goes from 0.13 to 0.83 μB.", "HSE06 can hold up moments and open a false gap in a compound of a 4d or 5d metal that is really a metal, as many ruthenates and molybdates are.", "The remaining notes are on the crystal's structure and ground state.", "The magnetic order is undecided, since the lowest states are too close to rank with confidence. DFT often gives a metal weak moments that the real one lacks, so this one's may not be real."]}, "run_times": {"this_property": ["HSE06 single point with band energies, 3 runs (13 atoms, 4×4×4 k-mesh, spin-polarised): from 3.0 min to 4.8 min (both of those: bands at 3 k-points) on 16 vCPUs (AMD EPYC), summing to 11 min.", "PBEsol+U single point (13 atoms, 2×2×2 k-mesh, spin-polarised): 7 s on 4 vCPUs (AMD EPYC).", "HSE06 single point (13 atoms, 4×4×4 k-mesh, spin-polarised): 91 s on 16 vCPUs (AMD EPYC).", "Together these used 3.3 vCPU-hours."]}}